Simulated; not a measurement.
{"material": "amorphous Si₆₀Al₃₂Zr₈ oxynitride with 51% N", "family": "silicate glasses and oxynitrides", "design": {"base": "Si", "second": "Al", "second_percent": 32, "third": "Zr", "third_percent": 8, "fourth": null, "fourth_percent": 0, "nitrogen": 51}, "nominal_atomic_percent": {"Al": 12.98, "N": 30.32, "O": 29.13, "Si": 24.33, "Zr": 3.24}, "method": "One cell of this glass, which learned potentials quenched from the melt and DFT then relaxed. One cell's values scatter about the glass's. Springs kept the hot anions from pairing. So fast a quench leaves more disorder than a real glass has, and the composition may really crystallise or unmix. VASP then calculated the cells in r²SCAN+rVV10 at one k-point, without spin. A cell counts as relaxed if no force is over 0.15 eV/Å. A learned potential proposes how the ions follow a strain or a field, and directions in which it slides are pinned. That can leave one cell's modulus a fifth too high. The moduli are Voigt's averages, an upper bound. Neighbours are counted within 1.32 times the cation's usual distance to its three nearest anions, and their means are over the cations. The mean bond length averages each kind of bond's median. The formation energy is from the elements' crystals and molecules, whose runs had their own cutoff and k-meshes, with no correction. The electrons' responses are plain r²SCAN's. The spectrum is of independent electrons on a finer mesh, with the empty bands raised by HSE06's shift. Tauc's line is fitted where α is 30,000 to 200,000 per cm, and no gap is given where it ends well below the cells' lowest transitions. The index is at 633 nm, from ε∞ in a finite field, with that spectrum's dispersion.", "check_against_measurements": {"summary": "Against measurements on dense films and bulk glasses of oxides and oxynitrides, this method's mean error, and its root-mean-square error in a change, were: density 1% low and 5% (45 cases); Young's modulus 18% low and 21% (29 cases); index 1% high and 3% (34 cases); dielectric constant κ 3% low and 37% (76 cases); Tauc gap 13% low and 23% (31 cases, and 1 with no value). Over amorphous materials of all sorts, they were 1% high and 2% for 50 bond lengths, and 1% high and 13% for 53 coordination numbers. No formation energy or thermal conductivity was compared.", "properties": {"density": {"bar": "met", "least_change_taken_as_resolved": "12%"}, "Young's modulus": {"bar": "missed, with an error in a change of 21% (23% among films), against a bar of 11% and 64% for predicting no change", "least_change_taken_as_resolved": "26%"}, "refractive index": {"bar": "missed, with an error in a change of 4.1% among films, against a bar of 3.5% and 19% for predicting no change", "least_change_taken_as_resolved": "7%"}, "dielectric constant κ": {"bar": "missed, with an error in a change of 37% (45% among films), against a bar of 15% and 90% for predicting no change", "least_change_taken_as_resolved": "45%"}, "Tauc gap": {"bar": "missed, with an error in a change of 23%, against a bar of 9% and 39% for predicting no change", "least_change_taken_as_resolved": "26%"}, "mean bond length": {"bar": "missed, with an error in a change of 2.7% among films, against a bar of 2% and 22% for predicting no change", "least_change_taken_as_resolved": "4%"}, "mean coordination number": {"bar": "missed, with an error in a change of 13% (15% among films), against a bar of 10% and 69% for predicting no change", "least_change_taken_as_resolved": "17%"}}}, "atoms_in_the_cell": {"Al": 13, "N": 29, "O": 28, "Si": 23, "Zr": 3}, "density_g_per_cm3": 3.155, "youngs_modulus_gpa": 177.013, "mean_coordination": 4.179, "mean_bond_length_angstrom": 1.784, "formation_energy_ev_per_atom": -2.071, "static_dielectric_constant": 8.213, "refractive_index": 1.879, "tauc_gap_ev": 4.265, "bulk_modulus_gpa": 120.738, "shear_modulus_gpa": 70.487, "electronic_dielectric_constant": 3.444, "hse06_gap_between_levels_at_gamma_ev": 4.639, "failures": [], "structure_from_the_learned_potential": {"cubic_cell_side_angstrom": 10.37, "positions_angstrom": {"Al": [[9.124, 3.698, 4.711], [3.703, 5.819, 6.922], [0.433, 9.86, 7.601], [2.357, 8.148, 5.469], [1.957, 6.913, 3.314], [1.358, 6.375, 0.4], [9.963, 0.525, 4.238], [6.021, 0.735, 6.922], [8.284, 6.415, 5.992], [3.064, 2.349, 7.104], [4.6, 1.753, 9.16], [9.895, 1.858, 10.19], [7.021, 1.482, 4.149]], "N": [[9.963, 9.423, 3.078], [6.213, 5.299, 3.328], [3.663, 3.24, 8.519], [0.758, 7.204, 2.006], [9.458, 1.288, 8.512], [9.574, 8.652, 8.066], [8.484, 0.851, 0.413], [0.562, 4.078, 4.949], [7.185, 3.262, 1.386], [9.96, 3.706, 0.164], [3.272, 5.766, 2.885], [6.661, 0.672, 2.537], [2.102, 9.858, 1.543], [4.269, 0.992, 7.5], [7.242, 8.229, 1.784], [1.281, 1.81, 0.277], [2.984, 8.41, 3.772], [5.719, 2.742, 4.506], [1.29, 2.13, 6.783], [6.384, 1.838, 9.836], [10.196, 6.283, 9.742], [2.484, 4.619, 0.403], [7.975, 5.773, 0.992], [7.777, 7.666, 9.447], [7.065, 10.141, 8.17], [7.461, 4.669, 5.835], [5.309, 6.79, 0.671], [7.285, 7.888, 6.536], [7.752, 4.283, 8.956]], "O": [[5.173, 4.203, 0.019], [3.85, 0.715, 3.562], [8.789, 4.531, 3.22], [2.665, 7.396, 10.293], [9.845, 0.406, 6.109], [3.872, 3.115, 2.539], [3.8, 0.784, 10.344], [5.083, 9.446, 6.268], [6.121, 8.576, 3.991], [10.151, 8.85, 0.353], [1.774, 9.389, 6.521], [3.468, 7.518, 6.658], [6.69, 2.397, 7.231], [4.682, 8.494, 9.039], [4.733, 9.176, 2.006], [3.123, 2.726, 5.148], [9.823, 5.895, 6.652], [9.115, 3.091, 6.63], [8.721, 1.95, 4.197], [8.669, 7.027, 4.435], [1.035, 1.484, 4.076], [1.366, 3.756, 2.334], [6.985, 0.189, 5.385], [4.072, 5.891, 8.761], [1.805, 10.087, 8.978], [1.324, 6.747, 4.99], [2.106, 5.141, 6.895], [4.792, 5.129, 5.753]], "Si": [[0.825, 5.42, 5.955], [5.985, 4.468, 4.876], [6.639, 3.555, 10.132], [3.776, 4.447, 9.583], [7.169, 1.557, 1.175], [7.669, 3.666, 7.276], [6.298, 9.411, 2.493], [1.143, 3.416, 0.735], [7.847, 0.859, 9.168], [4.188, 2.277, 3.898], [9.539, 7.845, 9.545], [4.193, 7.233, 9.866], [7.825, 8.634, 7.988], [9.048, 5.043, 10.062], [2.885, 4.339, 2.171], [6.982, 7.152, 0.481], [1.421, 2.638, 5.113], [6.426, 8.956, 5.55], [2.238, 0.453, 0.086], [7.493, 4.679, 2.3], [0.638, 8.998, 1.778], [3.336, 9.729, 2.761], [10.03, 1.799, 7.032]], "Zr": [[9.032, 7.5, 2.706], [4.965, 6.886, 2.774], [3.559, 9.426, 7.725]]}}, "structure_relaxed_by_dft": {"cubic_cell_side_angstrom": 10.38, "positions_angstrom": {"Al": [[9.136, 3.702, 4.718], [3.708, 5.832, 6.927], [0.429, 9.866, 7.623], [2.351, 8.161, 5.482], [1.963, 6.92, 3.321], [1.363, 6.392, 0.396], [9.972, 0.523, 4.244], [6.035, 0.732, 6.935], [8.288, 6.421, 6.003], [3.079, 2.352, 7.106], [4.61, 1.748, 9.175], [9.91, 1.849, 10.211], [7.032, 1.481, 4.16]], "N": [[9.968, 9.423, 3.088], [6.218, 5.309, 3.329], [3.679, 3.236, 8.53], [0.771, 7.214, 2.005], [9.485, 1.282, 8.524], [9.574, 8.656, 8.076], [8.495, 0.85, 0.415], [0.57, 4.087, 4.942], [7.193, 3.267, 1.387], [9.97, 3.701, 0.157], [3.282, 5.783, 2.876], [6.664, 0.672, 2.54], [2.1, 9.857, 1.546], [4.28, 0.995, 7.505], [7.243, 8.23, 1.799], [1.289, 1.812, 0.29], [2.98, 8.422, 3.786], [5.725, 2.749, 4.498], [1.299, 2.146, 6.786], [6.401, 1.842, 9.844], [10.201, 6.287, 9.764], [2.49, 4.628, 0.393], [7.978, 5.778, 0.996], [7.779, 7.666, 9.459], [7.084, 10.153, 8.176], [7.467, 4.667, 5.831], [5.306, 6.807, 0.671], [7.275, 7.882, 6.554], [7.761, 4.284, 8.961]], "O": [[5.185, 4.216, 0.017], [3.857, 0.716, 3.565], [8.796, 4.545, 3.231], [2.669, 7.403, 10.27], [9.862, 0.416, 6.114], [3.858, 3.119, 2.539], [3.809, 0.772, 10.352], [5.088, 9.459, 6.284], [6.112, 8.585, 4.003], [10.152, 8.855, 0.354], [1.769, 9.4, 6.541], [3.473, 7.532, 6.664], [6.705, 2.391, 7.236], [4.702, 8.501, 9.027], [4.734, 9.184, 2.017], [3.131, 2.729, 5.151], [9.827, 5.889, 6.652], [9.128, 3.093, 6.631], [8.73, 1.958, 4.198], [8.648, 7.044, 4.444], [1.035, 1.484, 4.081], [1.358, 3.785, 2.329], [6.993, 0.184, 5.39], [4.094, 5.894, 8.756], [1.792, 10.095, 8.998], [1.328, 6.753, 4.995], [2.107, 5.16, 6.91], [4.795, 5.141, 5.753]], "Si": [[0.829, 5.424, 5.957], [5.988, 4.472, 4.872], [6.648, 3.559, 10.14], [3.788, 4.45, 9.584], [7.178, 1.561, 1.181], [7.676, 3.667, 7.276], [6.3, 9.418, 2.502], [1.144, 3.421, 0.731], [7.868, 0.856, 9.176], [4.192, 2.281, 3.896], [9.544, 7.848, 9.553], [4.205, 7.241, 9.859], [7.824, 8.635, 8.0], [9.055, 5.042, 10.075], [2.886, 4.355, 2.164], [6.983, 7.162, 0.486], [1.424, 2.645, 5.114], [6.427, 8.96, 5.564], [2.241, 0.448, 0.092], [7.499, 4.683, 2.304], [0.63, 9.003, 1.781], [3.332, 9.739, 2.769], [10.052, 1.807, 7.046]], "Zr": [[9.043, 7.49, 2.713], [4.975, 6.898, 2.774], [3.559, 9.445, 7.733]]}}, "run_times": ["melt and quench on the learned potential PET-MAD-S 1.6 (with VASP's single points, to correct its pressure), 6 runs (96 to 101 atoms): 6,443 to 6,773 s each on 4 vCPUs (AMD EPYC).", "r²SCAN+rVV10 relaxation in VASP, 6 runs (96 to 101 atoms): 178 to 308 s each on 16 vCPUs (AMD EPYC, Intel Xeon).", "r²SCAN response to a field in VASP, 4 runs (96 to 101 atoms): 464 to 1,075 s each on 16 vCPUs (AMD EPYC, Intel Xeon).", "r²SCAN+rVV10 force constants in VASP, 4 runs (96 to 101 atoms): 458 to 720 s each on 16 vCPUs (AMD EPYC, Intel Xeon).", "r²SCAN+rVV10 elastic constants in VASP, 6 runs (96 to 101 atoms): 455 to 1,204 s each on 16 vCPUs (AMD EPYC, Intel Xeon).", "HSE06 levels in VASP, 4 runs (96 to 101 atoms): 103 to 189 s each on 16 vCPUs (AMD EPYC, Intel Xeon).", "r²SCAN optical spectrum in VASP, 4 runs (96 to 101 atoms): 382 to 549 s each on 16 vCPUs (AMD EPYC, Intel Xeon)."]}